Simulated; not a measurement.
{"formula": "MnZrS3", "space_group": "P2_1/m", "property": "band gap", "method": {"name": "HSE06, without phonons or spin–orbit coupling", "program": "dft", "known_error": "In our tests on eight chalcogenides of divalent manganese, HSE06 missed the measured gap by 0.3 eV on average, and was about 1 eV too narrow in the one oxide."}, "notes": ["Whether the gap is direct is judged in the zone of the magnetic cell, which is twice as large as the crystal's primitive cell and folds its bands.", "The remaining notes are on the crystal's structure and ground state.", "r²SCAN can choose the wrong magnetic order, or give one to a crystal that really has none."], "structure": {"cell": {"a": 7.196, "b": 3.608, "c": 7.27, "beta": 95.43}, "sites": [["Mn", "2e", 0.1321, 0.25, 0.1737], ["Zr", "2e", 0.6193, 0.25, 0.2649], ["S", "2e", 0.1161, 0.25, 0.8229], ["S", "2e", 0.32, 0.25, 0.4756], ["S", "2e", 0.6209, 0.25, 0.8861]], "relaxed_in": "r²SCAN", "starting_structure": "a calculated one from the Alexandria database"}, "values": {"band_gap_eV": 1.34, "gap_type": "direct", "least_direct_gap_eV": 1.34}, "ground_state": {"method": "r²SCAN", "program": "dft", "energy_above_hull_meV_per_atom": 63, "band_gap_eV": 0.74, "magnetic_order": "antiferromagnetic"}, "run_times": {"this_property": ["HSE06 single point with band energies (20 atoms, 24 k-points, bands at 5 k-points, spin-polarised): 77 s on 16 vCPUs (AMD EPYC)."]}}